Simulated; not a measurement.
{"material": "amorphous Al₇₆Hf₂₄ oxide", "family": "amorphous high-κ oxides", "design": {"base": "Al", "second": "Hf", "second_percent": 24, "third": null, "third_percent": 0, "fourth": null, "fourth_percent": 0, "nitrogen": 0}, "nominal_atomic_percent": {"Al": 29.01, "Hf": 9.16, "O": 61.83}, "method": "The learned potential PET-MAD-S 1.6 cooled 6 melts of about 99 atoms (starting temperature 3800 to 4300 K) at 84 to 94 K/ps, with its pressure corrected to DFT's, to 45% of their starting temperature, and then to 300 K in a few ps. r²SCAN+rVV10 then relaxed each glass's atoms and volume at 0 K. Springs kept the hot anions from pairing. So fast a quench leaves more disorder than a real glass has, and the composition may really crystallise or unmix. VASP then calculated the cells in r²SCAN+rVV10 at one k-point, without spin. A cell counts as relaxed if no force is over 0.15 eV/Å. A learned potential proposes how the ions follow a strain or a field, and directions in which it slides are pinned. That can leave one cell's modulus a fifth too high. The moduli are Voigt's averages, an upper bound. Neighbours are counted within 1.32 times the cation's usual distance to its three nearest anions, and their means are over the cations. The mean bond length averages each kind of bond's median. The formation energy is from the elements' crystals and molecules, whose runs had their own cutoff and k-meshes, with no correction. The electrons' responses are plain r²SCAN's. The spectrum is of independent electrons on a finer mesh, with the empty bands raised by HSE06's shift. Tauc's line is fitted where α is 30,000 to 200,000 per cm, and no gap is given where it ends well below the cells' lowest transitions. The index is at 633 nm, from ε∞ in a finite field, with that spectrum's dispersion.", "check_against_measurements": {"summary": "Against measurements on dense films and bulk glasses of oxides and oxynitrides, this method's mean error, and its root-mean-square error in a change, were: density 1% low and 5% (45 cases); Young's modulus 18% low and 21% (29 cases); index 1% high and 3% (34 cases); dielectric constant κ 3% low and 37% (76 cases); Tauc gap 13% low and 23% (31 cases, and 1 with no value). Over amorphous materials of all sorts, they were 1% high and 2% for 50 bond lengths, and 1% high and 13% for 53 coordination numbers. No formation energy or thermal conductivity was compared.", "properties": {"density": {"bar": "met", "least_change_taken_as_resolved": "12%"}, "Young's modulus": {"bar": "missed, with an error in a change of 21% (23% among films), against a bar of 11% and 64% for predicting no change", "least_change_taken_as_resolved": "26%"}, "refractive index": {"bar": "missed, with an error in a change of 4.1% among films, against a bar of 3.5% and 19% for predicting no change", "least_change_taken_as_resolved": "7%"}, "dielectric constant κ": {"bar": "missed, with an error in a change of 37% (45% among films), against a bar of 15% and 90% for predicting no change", "least_change_taken_as_resolved": "57%"}, "Tauc gap": {"bar": "missed, with an error in a change of 23%, against a bar of 9% and 39% for predicting no change", "least_change_taken_as_resolved": "26%"}, "mean bond length": {"bar": "missed, with an error in a change of 2.7% among films, against a bar of 2% and 22% for predicting no change", "least_change_taken_as_resolved": "4%"}, "mean coordination number": {"bar": "missed, with an error in a change of 13% (15% among films), against a bar of 10% and 69% for predicting no change", "least_change_taken_as_resolved": "17%"}}}, "density_g_per_cm3": {"mean": 5.03, "standard_error": 0.05, "cells": 6}, "youngs_modulus_gpa": {"mean": 157.382, "standard_error": 4.729, "cells": 6}, "refractive_index": {"mean": 1.79, "standard_error": 0.003, "cells": 4}, "static_dielectric_constant": {"mean": 11.007, "standard_error": 0.317, "cells": 4}, "tauc_gap_ev": {"mean": 5.954, "standard_error": 0.065, "cells": 4}, "mean_coordination": {"mean": 5.009, "standard_error": 0.033, "cells": 6}, "mean_bond_length_angstrom": {"mean": 1.896, "standard_error": 0.004, "cells": 6}, "formation_energy_ev_per_atom": {"mean": -3.357, "standard_error": 0.004, "cells": 6}, "reuss_lower_bound_on_youngs_modulus_gpa": 145.512, "neighbours": {"Al": {"O": {"number": 4.622, "median_distance_angstrom": 1.811}}, "Hf": {"O": {"number": 6.241, "median_distance_angstrom": 2.096}}, "O": {"Al": {"number": 2.172, "median_distance_angstrom": 1.811}, "Hf": {"number": 0.921, "median_distance_angstrom": 2.096}}}, "spectrum": {"note": "Near and below the gap it includes the defect states that so fast a quench leaves.", "photon_energy_ev": [5.0, 5.5, 6.0, 6.5, 7.0, 7.5, 8.0, 8.5, 9.0], "epsilon_2": [0.0, 0.004, 0.041, 0.221, 0.654, 1.377, 2.104, 2.499, 2.574]}, "notes_on_the_results": {"remarks": ["HSE06's highest filled and lowest empty levels at Γ, which may be a defect's, lie 5.76, 5.56, 5.50, 5.50 eV apart in the cells. It puts the six levels on each side of the gap 1.18 eV further apart, on average, than r²SCAN does.", "Tauc's line is fitted to the cells' mean r²SCAN spectrum of independent electrons, raised by that much, where α is 30,000 to 200,000 cm⁻¹. α first reaches 10,000 cm⁻¹ at 6.10 eV and 100,000 cm⁻¹ at 7.00 eV.", "The cells' own indices are 1.788, 1.795, 1.784, 1.795, and those cells' mean density is 5.027 g/cm³."]}, "run_times": ["melt and quench on the learned potential PET-MAD-S 1.6 (with VASP's single points, to correct its pressure), 6 runs (97 to 102 atoms): 4,713 to 5,600 s each on 4 vCPUs (AMD EPYC, Intel Xeon).", "r²SCAN+rVV10 relaxation in VASP, 6 runs (97 to 102 atoms): 201 to 597 s each on 16 vCPUs (AMD EPYC, Intel Xeon).", "r²SCAN response to a field in VASP, 4 runs (97 to 102 atoms): 505 to 819 s each on 16 vCPUs (AMD EPYC, Intel Xeon).", "r²SCAN+rVV10 force constants in VASP, 4 runs (97 to 102 atoms): 558 to 640 s each on 16 vCPUs (AMD EPYC, Intel Xeon).", "r²SCAN+rVV10 elastic constants in VASP, 6 runs (97 to 102 atoms): 595 to 1,045 s each on 16 vCPUs (AMD EPYC, Intel Xeon).", "HSE06 levels in VASP, 4 runs (97 to 102 atoms): 104 to 175 s each on 16 vCPUs (AMD EPYC).", "r²SCAN optical spectrum in VASP, 4 runs (97 to 102 atoms): 304 to 731 s each on 16 vCPUs (AMD EPYC, Intel Xeon)."]}